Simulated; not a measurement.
{"material": "amorphous Si₃₁As₂₄Se₄₅", "nominal_atomic_percent": {"As": 24.0, "Se": 45.0, "Si": 31.0}, "how_its_cells_were_made": "A learned potential (a NEP) cooled 6 melts of about 100 atoms (starting temperature 1200 K) at 0.7 K/ps, under 0.3 GPa, and another, PET-MAD, annealed them. VASP, in r²SCAN+rVV10 without spin, then relaxed each glass's atoms and volume at 0 K. The melts were cooled under a load, which was chosen to bring six trial glasses near their measured densities. So fast a quench leaves more disorder than a real glass has, and the composition may really crystallise or unmix.", "cell": "Number 1 of 6. One cell's values scatter about the glass's.", "atoms_in_the_cell": {"As": 24, "Se": 45, "Si": 31}, "structure": {"method": "A learned potential's quench, last relaxed in r²SCAN+rVV10 by our DFT code.", "cubic_cell_side_angstrom": 14.436, "positions_angstrom": {"As": [[7.66, 1.65, 1.44], [4.89, 10.1, 10.62], [4.19, 8.44, 8.87], [14.02, 11.56, 12.36], [12.26, 0.09, 5.23], [12.45, 13.74, 14.03], [8.81, 7.98, 6.19], [4.17, 11.99, 8.37], [13.86, 2.99, 4.47], [4.53, 6.5, 11.59], [12.67, 13.98, 8.58], [3.49, 13.01, 0.09], [3.23, 11.89, 10.76], [6.59, 8.69, 7.49], [9.14, 5.66, 8.64], [9.29, 9.11, 4.03], [11.49, 5.75, 5.76], [13.05, 5.94, 9.31], [9.99, 4.0, 10.32], [11.74, 6.44, 13.21], [11.21, 6.9, 7.95], [4.34, 0.6, 13.23], [1.17, 1.7, 5.73], [0.97, 6.55, 13.58]], "Se": [[4.11, 1.84, 1.9], [7.77, 7.67, 2.85], [0.85, 9.0, 9.51], [10.94, 11.07, 6.69], [2.2, 9.52, 13.17], [4.74, 2.95, 9.54], [9.0, 12.68, 0.9], [13.83, 11.94, 8.87], [2.04, 0.9, 10.44], [13.88, 4.28, 1.5], [9.2, 0.73, 12.39], [4.45, 9.67, 3.55], [2.35, 11.51, 6.91], [1.23, 10.56, 2.54], [11.52, 9.21, 10.13], [13.99, 12.81, 5.21], [2.3, 6.95, 2.29], [7.87, 4.42, 4.94], [13.25, 3.39, 12.26], [5.55, 8.66, 14.28], [7.44, 10.82, 8.29], [7.85, 11.11, 4.46], [6.77, 3.35, 12.29], [3.12, 13.33, 3.95], [5.62, 12.78, 1.26], [9.61, 4.21, 14.21], [10.97, 10.02, 13.77], [12.52, 0.84, 10.58], [1.69, 4.89, 9.93], [5.16, 6.55, 5.54], [6.06, 5.16, 0.91], [2.88, 3.53, 12.96], [7.99, 6.89, 12.32], [1.42, 8.33, 5.7], [13.47, 3.04, 8.19], [4.49, 14.31, 7.76], [11.41, 1.04, 0.9], [12.19, 11.37, 2.52], [5.62, 14.14, 11.38], [10.35, 2.43, 6.43], [10.45, 12.3, 10.78], [8.78, 13.83, 6.96], [0.48, 5.15, 4.78], [0.57, 0.43, 2.08], [12.96, 7.75, 2.61]], "Si": [[4.22, 8.71, 12.41], [13.59, 5.06, 13.79], [5.69, 0.57, 0.77], [13.27, 9.77, 13.79], [9.32, 0.43, 0.23], [2.78, 3.06, 10.72], [7.38, 6.66, 4.89], [11.94, 5.05, 11.24], [2.4, 5.57, 12.02], [2.3, 8.82, 3.62], [13.68, 9.78, 1.72], [4.27, 0.75, 9.82], [8.66, 11.54, 6.54], [11.16, 14.07, 12.01], [12.34, 3.6, 6.29], [3.12, 9.36, 6.92], [2.81, 14.39, 1.94], [13.68, 1.08, 6.96], [1.06, 14.26, 4.25], [7.45, 3.55, 0.03], [13.62, 7.76, 12.67], [11.14, 11.94, 0.55], [12.45, 11.21, 10.62], [0.19, 6.12, 2.69], [1.39, 10.45, 11.22], [13.44, 8.0, 10.39], [8.64, 4.7, 12.16], [9.55, 4.6, 6.47], [6.01, 6.55, 13.49], [4.98, 8.85, 5.65], [10.97, 13.32, 6.86]]}}, "density": {"method": "The volume that VASP's r²SCAN+rVV10 gave after the learned potential's quench.", "known_error": "It was about 4% under the measured density in 32 chalcogenide glasses and films.", "g_per_cm3": 3.43}, "thermal_conductivity": {"method": "Calculated by the harmonic theory of Allen and Feldman, in r²SCAN+rVV10 without spin, by our plane-wave PAW DFT code. That relaxed the cell's atoms again at its volume, to 0.003 eV/Å, and found its force constants by perturbation theory, at 300 eV and Γ. They were interpolated to 4×4×4 wavevectors, with the long-ranged forces of the Born charges. A mode's diffusivity sums its couplings to the others by the heat flux, and we gave that sum's delta function a Gaussian's standard deviation of 0.53 meV, which is four spacings of the lower half of the modes. The modes have Bose–Einstein statistics, and the structure is frozen at every temperature. Anharmonicity, the long free paths of sound waves, any electrons' heat and a film's interfaces are left out.", "known_error": "It usually reads low, and it failed its check on changes. For about 35 chalcogenide glasses and films at room temperature, it gave a median of about 0.75 of the measured value, and 0.6 to 1.15 for eight in ten. Most bulk selenides read about 0.7, as did Ge₂Sb₂Te₅, the best-measured film, while one laboratory's films and two Te-rich glasses mostly read high. It followed the changes among bulk Ge–Ga–Se glasses, but among like tellurides it did worse than assuming none. Other temperatures are unchecked, and many such glasses soften or crystallise below 600 K.", "at_300_k_w_per_m_k": 0.156, "along_x_y_and_z_at_300_k_w_per_m_k": [0.161, 0.175, 0.132], "by_temperature_w_per_m_k": {"100 K": 0.128, "150 K": 0.141, "200 K": 0.149, "250 K": 0.153, "300 K": 0.156, "400 K": 0.159, "500 K": 0.161, "600 K": 0.162}}, "dielectric_response": {"method": "Perturbation theory in r²SCAN+rVV10 by our DFT code, on one shifted k-point, with the ions' part from the harmonic modes at Γ. One soft mode can dominate that part in a cell.", "known_error": "These weren't checked against measurements, and defect levels in a quenched cell's gap can inflate them. In 99 chalcogenide cells the electronic constant was a median 6% above that of a method in VASP, and the static one 9%.", "electronic_dielectric_constant": 6.36, "static_dielectric_constant": 8.71, "mean_born_charges_e": {"As": -0.12, "Se": -1.26, "Si": 1.93}}, "run_times": ["r²SCAN+rVV10 relaxation, perturbation theory with a field and Allen–Feldman sums in our DFT code (100 atoms): 792 s on 16 vCPUs (AMD EPYC)."]}